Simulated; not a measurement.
{"formula": "Pt2VGe", "space_group": "Pmma", "property": "magnetic moments under pressure", "method": {"name": "r²SCAN, from cells of slightly less and more volume with the shape and atoms relaxed, at 0 K", "program": "dft", "known_error": "In our tests of r²SCAN on three strongly magnetic metals, the net moment's fall with pressure was within 12% of the measured one in two of them, but three times too small in YFe₂, and in 29 crystals whose d ln m/d ln V was 1 or more, another meta-GGA found no magnetic order in half, and typically differed by a factor of two in the rest."}, "notes": ["The values leave out spin–orbit coupling."], "caution": "The crystal's structure or ground state is in some doubt; see the notes after the results.", "values": {"log_moment_slope_with_log_volume": 2.68, "hydrostatic_bulk_modulus_GPa": 177}, "structure": {"cell": {"a": 7.16, "b": 2.804, "c": 6.147}, "sites": [["Pt", "4i", 0.0572, 0, 0.2194], ["V", "2f", 0.25, 0.5, 0.922], ["Ge", "2e", 0.25, 0, 0.5601]], "relaxed_in": "r²SCAN", "starting_structure": "a calculated one from the Alexandria database"}, "ground_state": {"method": "r²SCAN", "program": "dft", "energy_above_hull_meV_per_atom": 61, "magnetic_order": "antiferromagnetic"}, "notes_on_the_results": {"notes": ["With 2% less and more volume (steps of 0.02 in ln V), and the shape and atoms relaxed, in the same magnetic order, the pressure changes by +3.74 and −3.34 GPa, which is a bulk modulus of 177 GPa. Each 1% of volume changes a by 0.20%, b by 0.48% and c by 0.32%.", "The integral of the spin density's size, which is 0.46 μB per atom, changes by −5.52% when squeezed and by +5.19% when stretched, so d ln m/d ln V is 2.68.", "The remaining notes are on the crystal's structure and ground state.", "Only some starts reach its moments, and DFT often gives such a metal moments that the real one lacks, so this one's may not be real."]}, "run_times": {"this_property": ["r²SCAN relaxation in a fixed cell, 8 runs (16 atoms, 384 k-points, spin-polarised): from 34 s to 2.3 min (both of those: 3 steps) on 16 vCPUs, summing to 12 min."]}}